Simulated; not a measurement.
{"formula": "Sr3Ag4In4", "space_group": "Immm", "property": "optical response and colour of a metal", "method": {"name": "r²SCAN", "program": "dft", "known_error": "In our tests on 21 metals, its reflectance near 633 nm missed the measured one by 4 percentage points in the median, but by 19 to 28 in copper, TiN and AuAl₂, and in an earlier test by 38 in VN."}, "notes": ["The spectrum is that of independent particles, without local fields or spin–orbit coupling. The free electrons' damping isn't calculated, but taken as 0.1 eV. The transitions between bands are smeared by 0.1 eV, and their lifetimes, which would smooth peaks and dips, are left out.", "A reflectance is a flat surface's at normal incidence, and the colour is that of its mirror reflection in daylight. They and ε are means over polarisations. The film is free-standing and has that mean ε, and the sunlight is AM1.5G. The sphere is far smaller than the wavelength, and a value for a range is a mean over photon energy. The dip is the lowest clear local minimum from 390 to 750 nm, and its place is only rough.", "r²SCAN puts the filled d bands of Ag too high, so any transitions from them begin too low, in a true metal by some tenths of an eV.", "The lowest plasmon is taken as the first energy at which ε₁ rises through zero with an ε₂ under 2, or under 5 if that zero is sharp. The strongest peak of energy loss can lie far higher. Over 8 eV ε₁ often grazes zero, so the plasmon can be many eV wide, and another zero could have counted. Its energy hasn't been tested against measurement."], "values": {"unscreened_plasma_energy_of_free_electrons_eV": 3.98, "least_unscreened_plasma_energy_over_polarisations_eV": 3.48, "polarisation_of_plasmon_and_onset": "along b", "lowest_plasmon_eV": 10.03, "interband_onset_eV": null, "reflectance_percent": {"450 nm": 57, "550 nm": 60, "633 nm": 56, "650 nm": 57}, "permittivity_at_633_nm": {"ε1": -3.8, "ε2": 15}, "dip_in_reflectance": {"wavelength_nm": 470, "reflectance_percent": 56}, "interband_ε2": {"0.5 eV": 69, "0.75 eV": 38, "1 eV": 33, "1.25 eV": 24, "1.5 eV": 17, "2 eV": 15, "3 eV": 9.8, "5 eV": 3.2}, "plasmonic_quality_−ε1/ε2_at_633_nm": 0.25, "colour_CIELAB": {"L*": 81, "a*": -2, "b*": 1, "C*": 2}, "sunlight_absorbed_by_an_opaque_piece_percent": 36, "daylight_through_a_10_nm_film_percent": 27, "width_of_hyperbolic_range_eV": 0.0, "absorption_of_a_small_sphere_in_water_um2_per_um3": {"400 to 700 nm": 20, "700 to 1350 nm": 6.2}, "mean_interband_ε2_from_800_to_2500_nm": 33}, "structure": {"cell": {"a": 4.697, "b": 7.832, "c": 15.77}, "sites": [["Sr", "2a", 0, 0, 0], ["Sr", "4j", 0.5, 0, 0.3722], ["Ag", "4h", 0, 0.1837, 0.5], ["Ag", "4i", 0, 0, 0.2169], ["In", "8l", 0, 0.3057, 0.3293]], "relaxed_in": "r²SCAN", "starting_structure": "a calculated one from the Alexandria database"}, "ground_state": {"method": "r²SCAN", "program": "dft", "energy_above_hull_meV_per_atom": 41, "magnetic_order": "none"}, "notes_on_the_results": {"notes": ["The free electrons' plasma energy is 3.98 eV (4.1 along a, 4.3 along b and 3.5 along c). The plasmon is given for light polarised along b, where the crystal conducts best. With the transitions between bands, the lowest plasmon lies at 10.03 eV, where that polarisation's ε₁ rises through zero and ε₂, with the free electrons' part, is 0.78.", "For light polarised along b, the ε₂ of the transitions between bands is already over 1 at 0.3 eV, the lowest energy that is looked at, so no onset is given. A clear window, in which it stays under 1 just above the plasmon, is looked for only where the plasmon lies under 5 eV.", "At 633 nm, by axis, ε is 1.6 + 18i along a, −2.5 + 14i along b and −10 + 14i along c. Depending on the polarisation, it reflects 51% along a, 52% along b and 66% along c, a contrast of 16 points by the unrounded values.", "The absorption of a small sphere of it in water has no strong, clear peak between 0.5 and 5 eV, but rises to 125 μm² per μm³ by 5 eV. The sphere's plasmon needs ε₁ near −3.5 and a small ε₂.", "From 1.52 eV to 2.13 eV, ε₁ is negative for one polarisation and positive for another. But to count as hyperbolic it has to be larger in size than ε₂ in both, and no such range is 0.05 eV wide. Within that stretch it comes nearest at 1.68 eV, where ε is 1.9 + 17i along a, −7.1 + 14i along b and −14 + 18i along c."]}, "run_times": {"this_property": ["r²SCAN single point with independent-particle optics (11 atoms, 192 k-points, 96-point k-mesh for the optics, 176 bands, k·p interpolation between the k-points): 2.1 min on 4 vCPUs (AMD EPYC)."]}}